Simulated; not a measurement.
{"formula": "Sr3Al2TiO8", "space_group": "P-3m1", "property": "orbital make-up of the electronic states", "method": {"name": "r²SCAN, with Löwdin's projections of the states", "program": "our DFT code", "known_error": "In our tests on 61 crystals, our DFT code and VASP agreed within 0.05 eV on a centre and 1 point on a share nine times in ten, but another choice of orbitals often changes a share by 10 to 60% of itself, and typically moves a centre by 0.1 eV, or by 0.3 for an early metal's d and 0.7 for a metal's p."}, "notes": ["Our DFT code projects the states on free atoms' orbitals, made orthogonal by Löwdin's method, and our own script averages over energy, so counts and shares are approximate.", "A shell's centre is the mean energy of the middle 80% of its filled states, over all its element's atoms, and its marks are the means around their 10% and 90% points. Its count includes its share of the bonds, so a formally empty shell has one too.", "What a shell has below the lowest energy that is counted, as in the 2s bands of N, O and F, is left out, so its count can be short.", "Energies are from the valence-band top, and states are counted down to −12 eV. A shell may have gaps between its marks, so its centre is a mean and needn't be a level. Weight in a distant band can pull a mark far out, and the centre too.", "The shares of the highest filled and the lowest empty state are means over any states that are degenerate with them. Those within 0.3 eV can differ, since a flatter band nearby can outweigh that state.", "The rest of the states lies in shells that aren't named, such as most elements' outer s, or in no orbital, as between the atoms. Most metals' empty p shells aren't projected on, so their neighbours' counts and shares take in part of that weight.", "The empty d shell of Sr is projected on for the shares, and not for the counts.", "The d shell of Sr is wide enough to take in part of the neighbours' states, so its weight in the filled states can be too high.", "The remaining notes are on the crystal's structure and ground state.", "The gap in r²SCAN is typically 20 to 30% too narrow, by our tests."], "values": {"filled_shells": {"Al 3p": {"electrons_per_atom": 0.7, "centre_eV": -3.09, "lower_mark_eV": -4.6, "upper_mark_eV": -1.2}, "Ti 3d": {"electrons_per_atom": 2.0, "centre_eV": -3.96, "lower_mark_eV": -5.3, "upper_mark_eV": -2.4}, "O 2p": {"electrons_per_atom": 5.2, "centre_eV": -2.38, "lower_mark_eV": -4.6, "upper_mark_eV": -0.6}}, "shares_within_0.3_eV_of_the_valence_band_top_percent": {"O 2p": 93, "Sr 4d": 4, "Al 3p": 1, "the rest": 2}, "shares_within_0.3_eV_of_the_conduction_band_bottom_percent": {"Ti 3d": 80, "O 2p": 13, "Sr 4d": 3, "Al 3p": 2, "the rest": 2}, "shares_of_the_highest_filled_state_percent": {"O 2p": 95, "Sr 4d": 3, "Al 3p": 1, "the rest": 1}, "shares_of_the_lowest_empty_state_percent": {"Ti 3d": 78, "O 2p": 10, "Al 3p": 4, "Sr 4d": 2, "the rest": 6}}, "structure": {"cell": {"a": 5.484, "c": 7.001}, "sites": [["Sr", "1a", 0, 0, 0], ["Sr", "2d", "1/3", "2/3", 0.3465], ["Al", "2d", "1/3", "2/3", 0.7816], ["Ti", "1b", 0, 0, 0.5], ["O", "2d", "1/3", "2/3", 0.0226], ["O", "6i", 0.1656, 0.8344, 0.6677]], "relaxed_in": "r²SCAN", "starting_structure": "a calculated one from the Alexandria database"}, "ground_state": {"method": "r²SCAN", "program": "our DFT code", "energy_above_hull_meV_per_atom": 82, "magnetic_order": "none"}, "run_times": {"this_property": ["Our DFT code, r²SCAN single point with density of states, 2 runs (14 atoms, 144 k-points, 1,152-point k-mesh for the density of states): 12 to 13 s each on 16 vCPUs (AMD EPYC).", "Of these, the runs added for the analysis of the shells (methods run: r²SCAN) used 3.5 vCPU-minutes.", "Of these, the runs added for the analysis of the band edges (methods run: r²SCAN) used 3.2 vCPU-minutes.", "A calculation may also rest on runs that weren't added for it."]}}